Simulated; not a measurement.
{"formula": "In3AsP2", "space_group": "Cc", "property": "point defect", "of": {"defect": "S on P's site", "site": ["P", "4a", 0.3825, 0.417, 0.1282]}, "method": {"name": "r²SCAN+rVV10 supercell at one k-point, searched from several starting structures in PBEsol, corrected for its size, and set against HSE06's band edges", "program": "VASP 6.6.1, with our DFT code for the band edges and the permittivity, and pydefect 0.10.1 for the correction", "known_error": "Twenty donors' levels were 0.15 eV from measured ones on average, but the seven deeper than 0.1 eV were 0.4 off and the worst 1.4; formation energies were 0.5 eV off for Schottky and Frenkel pairs, nearly all in halides, and a like calculation of neutral oxygen vacancies was 0.8 eV off."}, "notes": ["Only the nearest neighbours are listed, so longer bonds may be left out."], "caution": "Some of these results are doubtful; see the notes after them.", "values": {"host_band_gap_eV": 1.07, "stable_charges": [1, 0], "transition_levels": [{"charges": "+1/0", "above_valence_band_eV": 1.06, "below_conduction_band_eV": 0.01, "kind": "shallow donor"}], "formation_energy_with_fermi_level_at_valence_band_top_eV": {"+1": -0.66, "0": 0.4}, "formation_energy_with_fermi_level_in_mid_gap_eV": -0.13, "growth_for_these_energies": {"favours_the_defect": "most", "chemical_potentials_from_elements_at_0_K_eV": {"S": -1.04, "P": -0.33}, "in_equilibrium_with": ["solid InAs from the Materials Project", "solid InS from the Materials Project"]}}, "structure": {"cell": {"a": 7.286, "b": 12.624, "c": 7.284, "beta": 109.45}, "sites": [["In", "4a", 0, 0.083, 0], ["In", "4a", 0.0097, 0.2459, 0.5008], ["In", "4a", 0.0118, 0.4124, 0.0086], ["As", "4a", 0.3821, 0.0842, 0.1275], ["P", "4a", 0.3819, 0.2517, 0.6285], ["P", "4a", 0.3825, 0.417, 0.1282]], "relaxed_in": "r²SCAN+rVV10", "starting_structure": "a calculated one from the Alexandria database"}, "ground_state": {"method": "r²SCAN+rVV10", "program": "our DFT code", "energy_above_hull_meV_per_atom": 2, "magnetic_order": "none"}, "notes_on_the_results": {"notes": ["Charges from +3 to −1 were calculated, in a supercell of 48 atoms whose images lie 11.1 Å apart. There, at one mean-value k-point, away from Γ, VASP relaxed 17 defect structures with PBEsol, and then, with r²SCAN+rVV10, the best at each charge that the defect held. A relaxation stops, often at its first step in the second functional, once it is predicted to gain under 4 meV more in the first or 8 meV in the second, and that gain is counted. One that runs out of steps may have up to 50 meV left. The size correction (after Kumagai and Oba) uses a static permittivity of 13.4. Of two sites it is on the one that is lowest at a charge of +1, by 0.01 eV in PBEsol. Its other charges were started only there, and on another site its levels may differ.", "Aligned by the mean electrostatic potential, HSE06's valence-band top lies 0.20 eV below r²SCAN+rVV10's, and its conduction-band bottom 0.13 eV above r²SCAN+rVV10's, whose gap is 0.74 eV with the supercell's settings. Unless it is said below, a deep level stays put while those edges move, so its depth changes by that edge's shift.", "The level (+1/0) is shallow: no deeper state of its electron was found by a search that began in PBEsol, and a hydrogen-like model with a calculated band mass of 0.077 free-electron masses binds it by under 0.01 eV.", "At a charge of +1, it has 4 In at 2.63 Å, where P had 4 In at 2.55 Å.", "These energies put the crystal 2 meV per atom above its competing phases of other formulas, which is within the functional's error, so it is taken as level with them, which narrows the chemical potentials' range or fixes them.", "At a charge of −1 the extra electrons spread widely from each of the search's usual starting structures that settled in PBEsol, whose conduction band lies too low. So four distorted starting structures were relaxed again at a k-point where that band lies 0.20 eV higher. The lowest structure that kept those electrons localised was relaxed in r²SCAN+rVV10 at the usual k-point, and kept them there too.", "With the Fermi level at the valence-band top, the formation energy is 2.21 eV at a charge of +3 and 3.02 eV at −1. By these runs those charges are never stable, and in a larger cell the defect may not keep them.", "With the Fermi level less than 0.66 eV above the valence-band top its energy is below zero, so it would form until it had pushed the Fermi level back.", "The remaining notes are on the crystal's structure and ground state.", "At its size, the gap in r²SCAN+rVV10 is typically 20 to 40% too narrow, by our tests, and can be under half the real one."]}, "run_times": {"this_property": ["Our DFT code, r²SCAN single point, 2 runs (12 atoms): 7 s (36 k-points) and 27 s (5×5×5 k-mesh) on 4 vCPUs.", "Our DFT code, r²SCAN single point with band energies, 2 runs (12 atoms): 12 s (4×4×4 k-mesh, bands at 4 k-points) and 39 s (80 k-points, bands at 129 k-points) on 4 vCPUs.", "Our DFT code, r²SCAN single point with band energies (12 atoms, 80 k-points, bands at 5 k-points): 8 s on 16 vCPUs (Intel Xeon).", "Our DFT code, HSE06 single point (12 atoms, 60 k-points): 3.5 min on 16 vCPUs (Intel Xeon).", "Our DFT code, r²SCAN DFPT Γ-point phonons, permittivity and Born charges with their ground state (12 atoms, 5×5×5 k-mesh, further k-points of its own for the field's response): 2.0 min on 16 vCPUs (AMD EPYC).", "pydefect, finite-size charge corrections, 18 runs: 2 s each on 4 vCPUs, summing to 36 s.", "Its runs, timed or not, include those on the perfect crystal, and any on an element, but not those behind its hull of competing phases."]}}